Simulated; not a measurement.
{"material": "amorphous SiO₂/largely crystalline HfO₂ with an oxide layer of 75% Sr and 25% Pr", "family": "dipole layers between amorphous silica and largely crystalline hafnia", "design": {"dopant": "Sr", "codopant": "Pr", "share": 25}, "added_cations_1e14_per_cm2": {"Pr": 1.81, "Sr": 5.44}, "method": "Learned potentials made this structure. NEP89 quenched the two films, and PET-MAD relaxed them, and then, with every mass set to 25 u, melted the middle of the stack at 5000 K, held it at 3200 K for 4.5 ps, cooled it to 1400 K in 9 ps and then to 100 K, and relaxed it. r²SCAN in our DFT code at 500 eV (PAW, Γ point, dipole correction) then relaxed it for up to 12 steps, towards 0.12 eV/Å. Atoms tagged 0 stayed where the potentials put them, and those tagged 2 moved as one body. The undoped stacks' and crystalline oxides' values were calculated beforehand in our DFT code, with the same PAW files. A threshold shift is the vacuum step of a blank, which is the same stack with a layer of HfO₂, less this stack's. The learned potential is poor for open 4f shells, so it melted La in place of Pr, and only the DFT relaxation tells the two apart. There Pr is trivalent, with its 4f electrons held in the core, so their levels are left out of the gap.", "check_against_measurements": "This method missed its check: for six elements, differences between mean shifts were 0.32 V off, where 0.25 was allowed and predicting no change gives 0.44. That supports a large change's direction, and not its size. The other quantities are unchecked. No measured shift was compared for Pr. Measured with Sr alone, in other stacks: the most negative of five caps of unknown dose (Kirsch et al., Applied Physics Letters, 2008), whose shifts were 0.25 to 0.6 V in size (Sivasubramani et al., VLSI Symposium 2007).", "limits": "There is no silicon channel, gate metal or fixed charge, and the layer was put at the interface by hand. The potentials have no explicit long-range electrostatics. PET-MAD's energies favour large dipoles more than r²SCAN's do, so it probably exaggerates differences between layers. The slab's free faces can set its gap. The melt's height is fixed by an assumed volume for each oxide, which the added thickness mostly repeats.", "note": "This is one small glass. Its step scatters from glass to glass by 0.6 to 1.2 V, depending on the layer, so only the mean of many is a prediction. A state's shares are as our DFT code divides it among the atoms, and another division would give other shares.", "caution": "Some of these results are doubtful; see the notes after them.", "zero_of_the_shifts": "The blank only adds HfO₂ to HfO₂, which should shift nothing, yet its vacuum step lies 0.26 ± 0.05 V from that of the stack with no layer, for an unknown cause. So the zero of these shifts is unsure by about that much, and those from the blank were mostly more negative than the measured ones.", "threshold_shift_of_all_cells_V": {"mean": -0.888, "standard_error": 0.077, "cells": 127, "mean_from_the_stack_with_no_layer": -0.621}, "r2SCAN": {"vacuum_step_hafnia_less_silica_eV": -0.607, "slab_gap_eV": 4.165, "highest_filled_state_shares": {"O": 0.94, "Si": 0.0, "Hf": 0.03, "Sr": 0.03, "Pr": 0.0}, "lowest_empty_state_shares": {"O": 0.61, "Si": 0.08, "Hf": 0.09, "Sr": 0.18, "Pr": 0.04}, "threshold_shift_V": -0.683, "largest_force_left_eV_per_angstrom": 0.278, "dopants": {"Pr": {"effective_coordination_number": 5.86, "oxygen_bond_angstrom": 2.379, "share_of_its_oxygens_on_Si": 0.42, "share_of_its_oxygens_on_Hf": 0.58}, "Sr": {"effective_coordination_number": 4.85, "oxygen_bond_angstrom": 2.51, "share_of_its_oxygens_on_Si": 0.58, "share_of_its_oxygens_on_Hf": 0.62}}, "Si_O_Si_bridges": 40, "oxygens_on_one_Si": 16, "O_O_bonds": 0}, "structure_from_the_learned_potentials": {"cell_angstrom": [10.5, 10.5, 29.0], "elements": "O O O Si O Si Si Si Si O O O Si O O Si O O Si O Si O O Si O Si O Si O Si O O O O O Si O O Si O Si O O O O O O Si O O O O O O O Si O Si Si Si Si O Si O O O O O Si O O O O Hf O Hf Hf O O O O O O O O O Hf Hf O O O Hf O Hf O O O O Hf O Hf O O O Hf O Hf Hf O O O O Hf Hf Hf O Hf Hf O Hf O O O Hf Hf Hf O O O Hf O Hf O O O O O O O O Hf O O O Sr O Pr O O Sr O O O O O Sr Pr Sr Sr O Sr", "tags": "10100111100101111100001100001000111111010101001000010001111010110101010022122122122221112121112222212211211121221221111211112212122111212111122211111111111111111", "positions_angstrom": [[2.03, 5.171, 10.737], [8.64, 5.703, 7.647], [1.983, 9.729, 9.292], [5.654, 4.928, 6.837], [6.681, 10.021, 8.947], [5.37, 0.439, 8.883], [1.642, 2.887, 16.278], [4.533, 7.733, 11.864], [1.415, 4.647, 9.38], [6.353, 4.644, 8.284], [8.553, 8.902, 7.529], [0.955, 2.632, 12.128], [1.719, 0.686, 8.628], [9.112, 1.82, 11.218], [9.364, 4.213, 12.313], [9.415, 0.214, 11.217], [5.022, 1.035, 10.349], [0.453, 0.07, 11.782], [2.967, 1.622, 6.059], [2.766, 3.223, 5.748], [8.082, 9.222, 9.026], [2.188, 3.916, 8.117], [7.954, 8.027, 10.201], [1.581, 1.25, 11.505], [8.873, 7.211, 5.5], [7.969, 4.474, 8.494], [9.904, 9.843, 5.488], [2.728, 4.519, 6.702], [1.376, 2.812, 17.935], [0.227, 0.651, 6.029], [0.451, 7.987, 6.869], [4.494, 1.259, 5.565], [2.979, 8.375, 15.836], [9.252, 10.144, 9.711], [8.1, 4.699, 10.057], [3.259, 8.752, 9.057], [1.559, 1.622, 9.917], [7.285, 7.381, 15.268], [8.563, 2.838, 6.106], [3.029, 0.96, 12.084], [8.208, 5.837, 6.076], [4.143, 10.16, 17.804], [2.876, 1.287, 7.653], [2.055, 4.473, 16.202], [8.455, 3.114, 7.72], [5.592, 3.574, 5.972], [5.976, 8.556, 11.962], [9.53, 8.482, 6.315], [0.432, 0.506, 7.644], [6.58, 5.996, 6.029], [1.726, 0.815, 5.367], [3.801, 8.192, 10.469], [4.114, 5.325, 6.963], [0.811, 6.047, 8.656], [7.326, 1.817, 5.691], [7.996, 6.404, 14.236], [3.603, 8.172, 13.136], [4.624, 1.476, 11.929], [7.554, 8.425, 11.801], [1.43, 6.865, 7.404], [3.105, 7.38, 14.536], [1.761, 5.754, 6.252], [10.076, 3.169, 11.353], [0.053, 3.824, 9.897], [8.563, 4.352, 5.42], [4.348, 9.756, 8.39], [5.712, 1.647, 7.804], [5.464, 0.916, 13.142], [5.797, 2.002, 6.233], [8.412, 9.784, 12.128], [2.737, 7.598, 8.034], [9.898, 2.016, 5.725], [8.258, 3.094, 21.82], [9.732, 10.093, 23.204], [1.6, 6.745, 14.264], [9.734, 3.093, 23.205], [1.895, 8.343, 22.101], [6.821, 8.362, 19.954], [0.528, 4.841, 23.572], [3.008, 6.593, 21.817], [9.247, 3.169, 17.93], [5.729, 6.595, 21.623], [8.587, 1.344, 23.633], [3.336, 4.843, 23.631], [8.256, 6.596, 21.821], [1.631, 1.331, 19.962], [5.461, 3.13, 19.515], [2.959, 8.386, 18.081], [0.527, 8.344, 23.575], [9.615, 4.853, 19.904], [5.728, 10.093, 21.624], [5.598, 10.086, 19.445], [1.63, 10.071, 17.988], [0.261, 6.626, 19.464], [0.481, 3.092, 21.617], [5.776, 1.343, 23.58], [3.01, 3.093, 21.816], [8.587, 8.345, 23.633], [4.482, 3.092, 23.207], [9.502, 10.457, 17.654], [7.145, 1.344, 22.108], [3.334, 1.344, 23.63], [1.566, 6.678, 17.8], [6.761, 10.206, 17.797], [7.146, 4.844, 22.107], [6.691, 3.417, 17.922], [2.916, 4.906, 18.286], [0.16, 10.11, 19.431], [0.479, 10.092, 21.618], [6.879, 4.844, 20.066], [0.479, 6.594, 21.618], [8.588, 4.846, 23.632], [5.539, 6.666, 19.52], [7.143, 8.345, 22.11], [1.897, 4.842, 22.101], [4.392, 1.321, 19.747], [0.432, 6.498, 15.959], [2.949, 1.283, 18.342], [6.865, 6.375, 17.987], [4.479, 10.093, 23.208], [10.227, 8.252, 15.973], [3.954, 3.157, 18.028], [1.645, 4.852, 19.844], [8.16, 4.809, 18.498], [1.896, 1.344, 22.101], [9.732, 6.594, 23.204], [2.758, 1.665, 16.184], [5.776, 4.842, 23.577], [9.575, 6.118, 17.645], [4.479, 6.592, 23.207], [5.731, 3.092, 21.623], [8.059, 1.402, 17.955], [1.686, 8.257, 19.878], [7.594, 1.595, 16.017], [3.334, 8.343, 23.629], [4.377, 4.919, 19.758], [0.527, 1.344, 23.572], [6.886, 1.406, 19.826], [4.054, 6.093, 14.607], [9.565, 1.328, 19.744], [0.108, 3.008, 19.545], [3.007, 10.094, 21.817], [8.256, 10.094, 21.82], [5.775, 8.343, 23.582], [2.852, 4.68, 12.898], [8.165, 7.147, 12.667], [6.451, 4.529, 11.762], [0.43, 2.422, 15.354], [4.637, 3.121, 11.944], [8.826, 3.234, 14.758], [4.113, 6.518, 17.828], [4.881, 6.16, 11.804], [4.35, 8.367, 19.553], [9.411, 5.782, 14.769], [7.081, 5.056, 13.977], [9.884, 6.229, 10.924], [8.25, 8.344, 17.412], [0.752, 10.382, 15.737], [5.648, 5.456, 16.093], [9.662, 8.315, 19.382], [5.438, 0.513, 15.561]]}, "structure_after_r2SCAN": {"cell_angstrom": [10.5, 10.5, 29.0], "elements": "O O O Si O Si Si Si Si O O O Si O O Si O O Si O Si O O Si O Si O Si O Si O O O O O Si O O Si O Si O O O O O O Si O O O O O O O Si O Si Si Si Si O Si O O O O O Si O O O O Hf O Hf Hf O O O O O O O O O Hf Hf O O O Hf O Hf O O O O Hf O Hf O O O Hf O Hf Hf O O O O Hf Hf Hf O Hf Hf O Hf O O O Hf Hf Hf O O O Hf O Hf O O O O O O O O Hf O O O Sr O Pr O O Sr O O O O O Sr Pr Sr Sr O Sr", "tags": "10100111100101111100001100001000111111010101001000010001111010110101010022122122122221112121112222212211211121221221111211112212122111212111122211111111111111111", "positions_angstrom": [[2.013, 5.071, 10.737], [8.64, 5.703, 7.647], [2.072, 9.749, 9.277], [5.654, 4.928, 6.837], [6.681, 10.021, 8.947], [5.349, 0.387, 8.776], [1.962, 2.776, 15.768], [4.648, 7.764, 11.659], [1.358, 4.645, 9.348], [6.353, 4.644, 8.284], [8.553, 8.902, 7.529], [0.892, 2.661, 12.035], [1.719, 0.686, 8.628], [9.083, 1.793, 11.159], [9.365, 4.19, 12.25], [9.421, 0.202, 11.191], [4.828, 0.927, 10.198], [0.459, 0.086, 11.796], [2.967, 1.622, 6.059], [2.766, 3.223, 5.748], [8.082, 9.222, 9.026], [2.188, 3.916, 8.117], [7.902, 8.022, 10.123], [1.56, 1.288, 11.488], [8.873, 7.211, 5.5], [7.969, 4.474, 8.494], [9.904, 9.843, 5.488], [2.728, 4.519, 6.702], [1.62, 2.844, 17.408], [0.227, 0.651, 6.029], [0.451, 7.987, 6.869], [4.494, 1.259, 5.565], [2.595, 8.051, 15.4], [9.274, 10.129, 9.692], [8.142, 4.562, 10.05], [3.333, 8.791, 8.92], [1.542, 1.613, 9.902], [7.325, 7.488, 14.977], [8.563, 2.838, 6.106], [3.014, 1.081, 12.098], [8.208, 5.837, 6.076], [4.288, 9.939, 17.281], [2.876, 1.287, 7.653], [2.666, 4.231, 15.605], [8.455, 3.114, 7.72], [5.592, 3.574, 5.972], [6.025, 8.622, 11.968], [9.53, 8.482, 6.315], [0.432, 0.506, 7.644], [6.58, 5.996, 6.029], [1.726, 0.815, 5.367], [4.009, 8.27, 10.265], [4.114, 5.325, 6.963], [0.811, 6.047, 8.656], [7.326, 1.817, 5.691], [8.025, 6.421, 14.038], [3.577, 8.208, 12.822], [4.631, 1.468, 11.752], [7.577, 8.398, 11.697], [1.43, 6.865, 7.404], [3.042, 7.252, 14.044], [1.761, 5.754, 6.252], [10.01, 3.172, 11.224], [0.039, 3.759, 9.786], [8.563, 4.352, 5.42], [4.383, 9.735, 8.124], [5.712, 1.647, 7.804], [5.564, 0.87, 12.861], [5.797, 2.002, 6.233], [8.463, 9.726, 12.098], [2.737, 7.598, 8.034], [9.898, 2.016, 5.725], [8.436, 2.968, 21.285], [9.91, 9.967, 22.67], [1.579, 6.555, 13.614], [9.912, 2.967, 22.67], [2.073, 8.217, 21.567], [7.004, 8.216, 19.378], [0.706, 4.715, 23.038], [3.186, 6.467, 21.282], [9.447, 3.084, 17.358], [5.907, 6.469, 21.088], [8.765, 1.218, 23.098], [3.514, 4.717, 23.096], [8.434, 6.47, 21.286], [1.791, 1.235, 19.403], [5.655, 2.961, 18.996], [3.066, 8.22, 17.661], [0.705, 8.218, 23.041], [9.757, 4.736, 19.375], [5.906, 9.967, 21.089], [5.74, 9.927, 18.937], [1.772, 9.937, 17.495], [0.387, 6.495, 18.981], [0.66, 2.966, 21.082], [5.954, 1.217, 23.045], [3.188, 2.967, 21.282], [8.766, 8.219, 23.099], [4.66, 2.966, 22.672], [9.663, 10.338, 17.21], [7.323, 1.218, 21.574], [3.513, 1.218, 23.095], [1.686, 6.468, 17.342], [6.916, 10.118, 17.313], [7.325, 4.718, 21.572], [6.886, 3.257, 17.388], [3.067, 4.71, 17.812], [0.317, 10.028, 18.933], [0.657, 9.966, 21.083], [7.042, 4.704, 19.526], [0.658, 6.468, 21.083], [8.766, 4.72, 23.098], [5.679, 6.518, 18.997], [7.321, 8.219, 21.575], [2.075, 4.716, 21.567], [4.564, 1.141, 19.23], [0.572, 6.659, 15.538], [3.136, 1.108, 17.821], [6.963, 6.197, 17.445], [4.657, 9.967, 22.673], [10.228, 8.304, 15.5], [4.168, 2.977, 17.548], [1.795, 4.7, 19.36], [8.313, 4.7, 17.962], [2.074, 1.218, 21.566], [9.91, 6.468, 22.67], [2.913, 1.439, 15.727], [5.955, 4.717, 23.042], [9.701, 6.084, 17.151], [4.658, 6.466, 22.672], [5.909, 2.966, 21.088], [8.245, 1.29, 17.482], [1.862, 8.104, 19.369], [7.909, 1.387, 15.52], [3.512, 8.217, 23.094], [4.536, 4.765, 19.235], [0.705, 1.218, 23.038], [7.057, 1.294, 19.323], [4.1, 6.08, 14.173], [9.729, 1.267, 19.228], [0.296, 2.927, 19.011], [3.185, 9.968, 21.283], [8.434, 9.968, 21.286], [5.953, 8.217, 23.048], [2.907, 4.341, 12.833], [8.165, 7.077, 12.473], [6.531, 4.562, 11.631], [0.717, 2.452, 14.841], [4.732, 3.098, 11.742], [9.028, 3.266, 14.592], [4.215, 6.407, 17.364], [5.044, 6.227, 11.541], [4.505, 8.226, 19.1], [9.529, 5.883, 14.396], [7.153, 5.035, 13.873], [10.475, 6.307, 11.683], [8.342, 8.241, 17.06], [0.812, 10.389, 15.269], [5.559, 5.16, 15.691], [9.85, 8.213, 18.925], [5.857, 0.139, 15.063]]}, "notes_on_the_results": {"known_limit": "Where our DFT code holds a lanthanide's 4f shell in the core, it uses pslibrary's PAW files with an added f projector. That projector was set by agreement with VASP, so a repeat in VASP isn't wholly independent. "}, "run_times": ["melt and quench of 2 cells with the learned potential PET-MAD, 64 runs (161 atoms): 2,069 to 5,123 s each on 4 vCPUs (AMD EPYC, Intel Xeon).", "r²SCAN relaxation in our DFT code, 127 runs (161 atoms): 134 to 1,292 s each on 16 vCPUs (AMD EPYC, Intel Xeon).", "HSE06 single point in our DFT code, 4 runs (161 atoms): 418 to 782 s each on 16 vCPUs (AMD EPYC, Intel Xeon)."]}